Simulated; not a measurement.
{"formula": "Ag3AuIn3O8", "space_group": "P-1", "property": "altermagnetism and spin splitting", "method": {"name": "r²SCAN", "program": "dft", "known_error": "Its classing of a given order agreed with a second analysis for all 137 antiferromagnets in our tests, so it is as sure as the calculated order and structure."}, "notes": ["These values belong to the calculated collinear order, which may well not be the real one, and another order would have others.", "The values leave out spin–orbit coupling.", "The remaining notes are on the crystal's structure and ground state.", "The gap of an oxide of Zn, Cd, In or tetravalent Sn in r²SCAN is often half the real one.", "r²SCAN can choose the wrong magnetic order, or give one to a crystal that really has none."], "values": {"is_altermagnet": false, "largest_spin_moment_within_a_sphere_μB": 0.29}, "structure": {"cell": {"a": 6.477, "b": 6.549, "c": 7.147, "alpha": 64.81, "beta": 67.85, "gamma": 60.78}, "sites": [["Ag", "1a", 0, 0, 0], ["Ag", "1c", 0, 0.5, 0], ["Ag", "1d", 0.5, 0, 0], ["Au", "1g", 0, 0.5, 0.5], ["In", "1b", 0, 0, 0.5], ["In", "1f", 0.5, 0, 0.5], ["In", "1h", 0.5, 0.5, 0.5], ["O", "2i", 0.1099, 0.6033, 0.6677], ["O", "2i", 0.1308, 0.0818, 0.681], ["O", "2i", 0.3518, 0.3939, 0.3475], ["O", "2i", 0.3733, 0.89, 0.3285]], "relaxed_in": "r²SCAN", "starting_structure": "a calculated one from the Alexandria database"}, "ground_state": {"method": "r²SCAN", "program": "dft", "energy_above_hull_meV_per_atom": 113, "magnetic_order": "antiferromagnetic"}, "notes_on_the_results": {"notes": ["In the calculated order, spins are opposed in all of the Au–Au pairs at 6.48 Å and in all at 6.55 Å. The real crystal's pattern can be another.", "It isn't an altermagnet, since a translation takes one spin's atoms to the other's, which makes the two spins' bands the same at every k-point. None of the orders that were searched is one.", "The remaining notes are on the crystal's structure and ground state.", "The crystal's relaxation began in space group C2/m with 15 atoms in the primitive cell, and didn't keep that symmetry."]}}